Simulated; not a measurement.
{"formula": "Sr6CoRu2O12", "space_group": "C2/m", "property": "orbital make-up of the electronic states", "method": {"name": "r²SCAN+U (U = 2.3 eV on Co), with Löwdin's projections of the states", "program": "our DFT code", "known_error": "In our tests on eleven compounds of Cr to Ni, VASP's U, which acts on other orbitals than our DFT code's, gave the d states 1 to 9 points more of the valence edge, in one made the lowest empty state another band's, and moved the d states' centre up by up to 0.4 eV and the anion's p down by up to 0.6 in the five where those were compared, while another choice of orbitals often changes a share by 10 to 60% of itself."}, "notes": ["Our DFT code projects the states on free atoms' orbitals, made orthogonal by Löwdin's method, and our own script averages over energy, so counts and shares are approximate.", "A shell's centre is the mean energy of the middle 80% of its filled states, over all its element's atoms, and its marks are the means around their 10% and 90% points. Its count includes its share of the bonds, so a formally empty shell has one too.", "What a shell has below the lowest energy that is counted, as in the 2s bands of N, O and F, is left out, so its count can be short.", "Energies are from the valence-band top, and states are counted down to −12 eV. A shell may have gaps between its marks, so its centre is a mean and needn't be a level. Weight in a distant band can pull a mark far out, and the centre too.", "The U lowers the filled states of the shell that it acts on and raises the empty ones, so these figures depend on its size.", "The shares of the highest filled and the lowest empty state are means over any states that are degenerate with them. Those within 0.3 eV can differ, since a flatter band nearby can outweigh that state.", "The rest of the states lies in shells that aren't named, such as most elements' outer s, or in no orbital, as between the atoms. Most metals' empty p shells aren't projected on, so their neighbours' counts and shares take in part of that weight.", "The empty d shell of Sr is projected on for the shares, and not for the counts.", "The d shell of Sr is wide enough to take in part of the neighbours' states, so its weight in the filled states can be too high.", "The remaining notes are on the crystal's structure and ground state.", "r²SCAN+U can choose the wrong magnetic order, or give one to a crystal that really has none."], "caution": "The crystal's structure or ground state is in some doubt; see the notes after the results.", "values": {"filled_shells": {"Co 3d": {"electrons_per_atom": 7.1, "centre_eV": -2.85, "lower_mark_eV": -5.4, "upper_mark_eV": -0.1}, "Ru 4d": {"electrons_per_atom": 5.6, "centre_eV": -4.54, "lower_mark_eV": -6.8, "upper_mark_eV": -0.6}, "O 2p": {"electrons_per_atom": 5.1, "centre_eV": -2.8, "lower_mark_eV": -5.7, "upper_mark_eV": -1.0}}, "shares_within_0.3_eV_of_the_valence_band_top_percent": {"Co 3d": 44, "O 2p": 44, "Ru 4d": 5, "Sr 4d": 3, "the rest": 4}, "shares_within_0.3_eV_of_the_conduction_band_bottom_percent": {"Ru 4d": 59, "O 2p": 31, "Sr 4d": 4, "Co 3d": 2, "the rest": 3}, "shares_of_the_highest_filled_state_percent": {"Co 3d": 60, "O 2p": 32, "Ru 4d": 5, "Sr 4d": 1, "the rest": 1}, "shares_of_the_lowest_empty_state_percent": {"Ru 4d": 63, "O 2p": 29, "Sr 4d": 5, "the rest": 4}}, "structure": {"cell": {"a": 16.597, "b": 5.543, "c": 6.872, "beta": 113.74}, "sites": [["Sr", "4i", 0.1128, 0, 0.7102], ["Sr", "4i", 0.208, 0, 0.2898], ["Sr", "4i", 0.4515, 0, 0.7124], ["Co", "2a", 0, 0, 0], ["Ru", "4i", 0.3337, 0, 0.0008], ["O", "4e", 0.25, 0.25, 0], ["O", "4i", 0.0559, 0, 0.3296], ["O", "4i", 0.2806, 0, 0.6825], ["O", "4i", 0.3858, 0, 0.3172], ["O", "8j", 0.0865, 0.2584, -0.0001]], "relaxed_in": "r²SCAN+U (U = 2.3 eV on Co)", "starting_structure": "a guess, made by putting other elements into another crystal's structure, and relaxing or resizing it with learned potentials"}, "ground_state": {"method": "r²SCAN+U", "program": "our DFT code", "energy_above_hull_meV_per_atom": 0, "magnetic_order": "antiferromagnetic"}, "notes_on_the_results": {"notes": ["The remaining notes are on the crystal's structure and ground state.", "The electrons with a U may settle in several states, and this is the lowest that a search found in this cell.", "The crystal has moments on Ru, which has no U, and in our tests on such compounds the gap in r²SCAN+U was typically a third of HSE06's.", "The ground state leaves out spin–orbit coupling, which is strong on Ru, and can change or remove the moments, and with them the order and any gap."]}, "run_times": {"this_property": ["Our DFT code, r²SCAN+U single point with density of states, 2 runs (42 atoms, 5×5×5 k-mesh, 11×11×11 k-mesh for the density of states, spin-polarised): 9.2 to 9.8 min each on 16 vCPUs (AMD EPYC).", "Of these, the runs added for the analysis of the shells (methods run: r²SCAN+U) used 2.4 vCPU-hours.", "Of these, the runs added for the analysis of the band edges (methods run: r²SCAN+U) used 2.6 vCPU-hours.", "A calculation may also rest on runs that weren't added for it."]}}